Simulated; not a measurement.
{"formula": "CaTiO3", "space_group": "Pnma", "property": "vacancy", "of": {"defect": "O vacancy", "site": ["O", "8d", 0.21, 0.5403, 0.7094], "charge": 0}, "method": {"name": "r²SCAN supercell, relaxed in a fixed cell", "program": "dft", "known_error": "In 25 pure metals the vacancy's energy was 0.3 eV from the measured one on average and up to 1.1 eV off, and O's in twelve oxides 0.8 eV and up to 1.9; no alloy or metallic compound was checked, and of magnetic compounds only two oxides, whose O vacancies were 0.3 and 0.9 eV too high."}, "notes": ["It is in a supercell of 80 atoms that repeats every 10.7 Å.", "In the compound the chemical potential of O is at most its element's, and wherever it is lower, the vacancy costs less by as much.", "This functional tends to spread electrons that may really be localised, with a distortion and a deep level, and no starting structure was made to localise one.", "Only the neutral defect was calculated, though in a crystal with a gap a charged one may cost less.", "An element's sites are numbered in the order in which the structure lists them.", "The remaining notes are on the crystal's structure and ground state.", "The gap in r²SCAN is typically 20 to 30% too narrow, by our tests."], "caution": "Some of these results are doubtful; see the notes after them.", "values": {"formation_energy_with_its_atom_put_in_its_element_eV": 5.68, "the_same_with_no_atom_moved_eV": 6.55, "element_as": "O₂ molecules", "change_of_net_moment_muB": 0.0}, "structure": {"cell": {"a": 5.451, "b": 7.624, "c": 5.362}, "sites": [["Ca", "4c", 0.0419, 0.25, 0.4912], ["Ti", "4a", 0, 0, 0], ["O", "4c", 0.481, 0.25, 0.5768], ["O", "8d", 0.21, 0.5403, 0.7094]], "relaxed_in": "r²SCAN", "starting_structure": "a measured one from the Crystallography Open Database"}, "ground_state": {"method": "r²SCAN", "program": "dft", "energy_above_hull_meV_per_atom": 0, "magnetic_order": "none"}, "notes_on_the_results": {"notes": ["Of the sites that DFT relaxed, the cheapest is O2.", "Relaxing moves the nearest atoms: 2 Ti by 0.22 Å outwards on average.", "The crystal's gap in r²SCAN is 2.83 eV, and the vacancy leaves 2.0 electrons in the conduction band or near it. Electrons or holes crowd the band of so small a cell, and an estimate of that, 0.23 eV, has been taken off the energy. Even so, the vacancy's energy can lie 0.5 eV from a lone one's.", "A learned potential (PET-OMat) gave DFT its first guesses, and found no other low minimum by pushing the atoms around this vacancy. Also relaxed: O1, 0.01 eV higher (its largest move is Ti's 0.22 Å and its highest filled level lies about 3.0 eV above the valence band)."]}, "run_times": {"this_property": ["The learned potential PET-OMat, relaxations of a supercell with a vacancy (79 atoms, 2 defect positions): 37 s on 16 vCPUs (AMD EPYC).", "r²SCAN relaxation in a fixed cell, 3 runs (8 k-points): from 73 s (79 atoms, 5 steps) to 2.5 min (80 atoms, 4 steps) on 16 vCPUs, summing to 5.1 min.", "r²SCAN single point, 8 runs (79 atoms): from 28 s (8 k-points) to 2.5 min (8 k-points, spin-polarised) on 16 vCPUs, summing to 12 min.", "r²SCAN single point, 2 runs (20 atoms): 4 s (32 k-points) and 6 s (64 k-points) on 4 vCPUs (AMD EPYC).", "Together these used 4.8 vCPU-hours.", "Its runs, timed or not, include those on the perfect crystal, but not any shared ones behind its element's energy."]}}